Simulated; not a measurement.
{"material": "amorphous Zn₅₃Ga₄₇ oxide", "family": "amorphous oxide semiconductors", "design": {"base": "Zn", "second": "Ga", "second_percent": 47, "third": null, "third_percent": 0, "fourth": null, "fourth_percent": 0}, "nominal_atomic_percent": {"Ga": 21.03, "O": 55.26, "Zn": 23.71}, "method": "One cell of this glass, which learned potentials quenched from the melt and DFT then relaxed. One cell's values scatter about the glass's. Springs kept the hot anions from pairing. So fast a quench leaves more disorder than a real glass has, and the composition may really crystallise or unmix. VASP then calculated the cells in r²SCAN+rVV10 at one k-point, without spin. A cell counts as relaxed if no force is over 0.15 eV/Å. A learned potential proposes how the ions follow a strain or a field, and directions in which it slides are pinned. That can leave one cell's modulus a fifth too high. The moduli are Voigt's averages, an upper bound. Neighbours are counted within 1.32 times the cation's usual distance to its three nearest anions, and their means are over the cations. The mean bond length averages each kind of bond's median. The formation energy is from the elements' crystals and molecules, whose runs had their own cutoff and k-meshes, with no correction. The electrons' responses are plain r²SCAN's. The spectrum is of independent electrons on a finer mesh, with the empty bands raised by HSE06's shift. Tauc's line is fitted where α is 30,000 to 200,000 per cm, and no gap is given where it ends well below the cells' lowest transitions. The index is at 633 nm, from ε∞ in a finite field, with that spectrum's dispersion.", "check_against_measurements": {"summary": "Against measurements on dense films and bulk glasses of oxides and oxynitrides, this method's mean error, and its root-mean-square error in a change, were: density 1% low and 5% (45 cases); Young's modulus 18% low and 21% (29 cases); index 1% high and 3% (34 cases); dielectric constant κ 3% low and 37% (76 cases); Tauc gap 13% low and 23% (31 cases, and 1 with no value). Over amorphous materials of all sorts, they were 1% high and 2% for 50 bond lengths, and 1% high and 13% for 53 coordination numbers. No formation energy or thermal conductivity was compared.", "properties": {"density": {"bar": "met", "least_change_taken_as_resolved": "12%"}, "Young's modulus": {"bar": "missed, with an error in a change of 21% (23% among films), against a bar of 11% and 64% for predicting no change", "least_change_taken_as_resolved": "26%"}, "refractive index": {"bar": "missed, with an error in a change of 4.1% among films, against a bar of 3.5% and 19% for predicting no change", "least_change_taken_as_resolved": "7%"}, "dielectric constant κ": {"bar": "missed, with an error in a change of 37% (45% among films), against a bar of 15% and 90% for predicting no change", "least_change_taken_as_resolved": "57%"}, "mean bond length": {"bar": "missed, with an error in a change of 2.7% among films, against a bar of 2% and 22% for predicting no change", "least_change_taken_as_resolved": "4%"}, "mean coordination number": {"bar": "missed, with an error in a change of 13% (15% among films), against a bar of 10% and 69% for predicting no change", "least_change_taken_as_resolved": "17%"}}}, "atoms_in_the_cell": {"Ga": 20, "O": 53, "Zn": 23}, "density_g_per_cm3": 5.083, "youngs_modulus_gpa": 82.161, "mean_coordination": 4.186, "mean_bond_length_angstrom": 1.925, "formation_energy_ev_per_atom": -1.766, "bulk_modulus_gpa": 87.934, "shear_modulus_gpa": 30.56, "failures": [], "structure_from_the_learned_potential": {"cubic_cell_side_angstrom": 10.728, "positions_angstrom": {"Ga": [[10.484, 7.734, 9.392], [3.409, 7.249, 5.514], [8.594, 4.378, 3.74], [6.679, 3.779, 10.495], [1.312, 5.714, 0.484], [0.572, 6.33, 3.458], [4.613, 7.97, 10.152], [7.632, 0.413, 7.388], [9.106, 4.91, 10.131], [7.889, 9.314, 9.397], [3.49, 3.268, 5.928], [2.767, 0.006, 6.046], [8.938, 5.729, 7.233], [8.271, 1.891, 1.627], [2.408, 1.985, 8.631], [3.206, 5.287, 8.329], [0.377, 2.634, 0.57], [5.997, 8.942, 5.546], [9.175, 8.71, 6.007], [0.782, 3.23, 3.884]], "O": [[10.347, 4.583, 7.093], [6.957, 8.274, 2.099], [8.992, 3.386, 2.312], [0.699, 7.393, 0.21], [6.501, 8.056, 9.604], [2.682, 5.948, 6.663], [4.514, 4.049, 1.864], [4.064, 1.334, 9.099], [10.48, 4.789, 4.085], [10.047, 7.53, 2.876], [9.275, 1.401, 7.414], [6.081, 10.193, 6.833], [6.646, 2.291, 0.807], [10.4, 9.889, 5.296], [3.208, 8.974, 6.416], [7.736, 8.855, 4.821], [2.404, 10.647, 4.242], [0.884, 7.834, 7.996], [5.181, 4.005, 5.841], [10.719, 4.429, 0.108], [5.349, 4.397, 9.375], [9.258, 6.367, 9.005], [7.406, 0.331, 9.28], [7.622, 5.29, 0.457], [2.614, 5.138, 10.071], [1.773, 5.622, 2.244], [7.133, 5.561, 7.17], [4.157, 6.917, 8.669], [1.716, 0.661, 7.433], [8.408, 0.391, 2.662], [5.363, 7.327, 6.124], [7.415, 5.783, 3.829], [2.838, 3.532, 7.673], [4.251, 6.433, 4.001], [8.567, 9.375, 7.604], [1.602, 1.824, 10.225], [10.677, 1.919, 4.9], [9.59, 1.638, 0.32], [3.444, 9.295, 9.877], [8.046, 3.399, 5.177], [1.583, 7.351, 4.677], [2.487, 3.698, 4.466], [5.206, 9.307, 3.897], [9.643, 6.968, 6.044], [1.085, 2.429, 2.256], [3.759, 0.707, 1.742], [8.137, 3.563, 9.262], [0.484, 10.105, 2.454], [5.838, 1.382, 3.611], [6.605, 2.004, 7.084], [9.359, 8.864, 10.374], [3.955, 1.432, 5.952], [4.842, 6.916, 0.886]], "Zn": [[6.348, 3.826, 7.668], [6.003, 6.895, 7.962], [10.401, 8.742, 1.354], [9.563, 3.038, 6.276], [3.632, 0.343, 10.633], [0.048, 0.608, 6.537], [6.919, 10.085, 3.106], [1.907, 0.671, 2.306], [2.635, 8.548, 8.251], [9.989, 0.463, 3.704], [0.761, 6.322, 6.572], [4.305, 5.04, 0.297], [8.212, 7.459, 3.408], [6.003, 5.639, 5.128], [4.258, 0.289, 3.718], [5.035, 0.938, 7.583], [1.103, 9.127, 4.082], [5.075, 2.261, 2.014], [5.166, 7.603, 2.761], [8.851, 1.718, 9.331], [3.397, 4.88, 3.149], [6.976, 7.035, 0.657], [6.374, 2.43, 5.116]]}}, "structure_relaxed_by_dft": {"cubic_cell_side_angstrom": 10.697, "positions_angstrom": {"Ga": [[10.461, 7.736, 9.353], [3.417, 7.197, 5.52], [8.547, 4.39, 3.694], [6.574, 3.772, 10.403], [1.299, 5.694, 0.47], [0.57, 6.303, 3.459], [4.59, 8.01, 10.145], [7.615, 0.386, 7.353], [9.039, 4.898, 10.1], [7.865, 9.301, 9.399], [3.478, 3.263, 5.914], [2.782, 10.682, 6.048], [8.932, 5.715, 7.208], [8.229, 1.883, 1.58], [2.42, 1.967, 8.616], [3.34, 5.21, 8.357], [0.381, 2.614, 0.563], [5.968, 8.908, 5.535], [9.17, 8.664, 5.996], [0.772, 3.216, 3.874]], "O": [[10.34, 4.55, 7.098], [6.938, 8.299, 2.082], [8.943, 3.393, 2.258], [0.732, 7.392, 0.196], [6.473, 8.049, 9.603], [2.74, 5.886, 6.683], [4.572, 4.038, 1.89], [4.094, 1.367, 9.112], [10.428, 4.767, 4.079], [10.017, 7.497, 2.848], [9.254, 1.388, 7.376], [6.046, 10.154, 6.831], [6.597, 2.263, 0.738], [10.382, 9.853, 5.279], [3.235, 8.931, 6.402], [7.716, 8.856, 4.819], [2.379, 10.613, 4.248], [0.87, 7.823, 7.932], [5.172, 3.99, 5.799], [10.673, 4.404, 0.08], [5.246, 4.437, 9.255], [9.219, 6.37, 8.986], [7.361, 0.346, 9.249], [7.522, 5.268, 0.426], [2.621, 5.088, 10.066], [1.77, 5.586, 2.237], [7.123, 5.569, 7.143], [4.135, 6.947, 8.672], [1.729, 0.627, 7.443], [8.388, 0.398, 2.637], [5.362, 7.284, 6.121], [7.363, 5.797, 3.755], [2.811, 3.496, 7.65], [4.248, 6.403, 3.993], [8.543, 9.314, 7.6], [1.657, 1.768, 10.245], [10.642, 1.902, 4.895], [9.564, 1.62, 0.279], [3.377, 9.304, 9.867], [8.002, 3.432, 5.156], [1.594, 7.302, 4.684], [2.478, 3.677, 4.446], [5.161, 9.274, 3.893], [9.639, 6.918, 5.985], [1.086, 2.423, 2.248], [3.75, 0.702, 1.768], [8.057, 3.568, 9.19], [0.491, 10.06, 2.456], [5.856, 1.338, 3.58], [6.601, 1.984, 7.036], [9.355, 8.875, 10.354], [3.965, 1.42, 5.921], [4.8, 6.935, 0.914]], "Zn": [[6.387, 3.817, 7.567], [5.992, 6.889, 7.966], [10.371, 8.729, 1.343], [9.532, 3.028, 6.237], [3.496, 0.381, 10.619], [0.07, 0.592, 6.53], [6.87, 10.09, 3.084], [1.9, 0.665, 2.334], [2.636, 8.492, 8.231], [9.957, 0.443, 3.694], [0.805, 6.257, 6.578], [4.264, 5.073, 0.373], [8.189, 7.482, 3.403], [5.995, 5.631, 5.102], [4.234, 0.3, 3.741], [5.034, 0.939, 7.592], [1.112, 9.07, 4.075], [5.06, 2.223, 1.985], [5.136, 7.6, 2.765], [8.8, 1.735, 9.272], [3.397, 4.859, 3.147], [6.94, 7.021, 0.686], [6.357, 2.407, 5.078]]}}, "run_times": ["melt and quench on the learned potential PET-MAD-S 1.6 (with VASP's single points, to correct its pressure), 4 runs (96 to 103 atoms): 2,664 to 4,706 s each on 16 vCPUs (AMD EPYC).", "r²SCAN+rVV10 relaxation in VASP, 6 runs (96 to 103 atoms): 493 to 3,075 s each on 16 vCPUs (AMD EPYC, Intel Xeon).", "r²SCAN response to a field in VASP, 4 runs (96 to 103 atoms): 1,327 to 2,853 s each on 16 vCPUs (AMD EPYC, Intel Xeon).", "r²SCAN+rVV10 force constants in VASP, 4 runs (96 to 103 atoms): 959 to 2,472 s each on 16 vCPUs (AMD EPYC, Intel Xeon).", "r²SCAN+rVV10 elastic constants in VASP, with no result: 1,980 s on 16 vCPUs (AMD EPYC).", "HSE06 levels in VASP, 4 runs (96 to 103 atoms): 279 to 628 s each on 16 vCPUs (AMD EPYC).", "r²SCAN optical spectrum in VASP, 4 runs (96 to 103 atoms): 1,528 to 2,375 s each on 16 vCPUs (AMD EPYC).", "r²SCAN+rVV10 elastic constants in VASP, 5 runs (96 to 103 atoms): 1,731 to 2,718 s each on 16 vCPUs (AMD EPYC, Intel Xeon).", "melt and quench on the learned potential PET-MAD-S 1.6, 2 runs (96 atoms): 5,870 to 8,050 s each on 4 vCPUs (AMD EPYC)."]}